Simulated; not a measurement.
{"formula": "NbCoGe", "space_group": "Pnma", "property": "altermagnetism and spin splitting", "method": {"name": "r²SCAN", "program": "dft", "known_error": "Its classing of a given order agreed with a second analysis for all 137 antiferromagnets in our tests, so it is as sure as the calculated order and structure."}, "notes": ["In the calculated order, spins are opposed in half of the Co–Co pairs at 2.72 Å and in all at 3.74 Å. The real crystal's pattern can be another.", "The remaining notes are on the crystal's structure and ground state.", "A real form can lie above another if it is made at high pressure or temperature. DFT can also misrank two forms, as r²SCAN puts rutile above anatase, and hcp Co above bcc.", "r²SCAN puts the magnetic metals Cr, Fe and Co too low in energy beside many of their compounds, so one that has been made can seem unstable, most of all where that element is among its competing phases."], "caution": "The crystal's structure or ground state is in some doubt; see the notes after the results.", "values": {"is_altermagnet": false, "largest_spin_moment_within_a_sphere_μB": 0.55}, "structure": {"cell": {"a": 6.321, "b": 3.736, "c": 7.104}, "sites": [["Nb", "4c", 0.0196, 0.25, 0.185], ["Co", "4c", 0.1389, 0.25, 0.5632], ["Ge", "4c", 0.2694, 0.25, 0.883]], "relaxed_in": "r²SCAN", "starting_structure": "a calculated one from the Materials Project"}, "ground_state": {"method": "r²SCAN", "program": "dft", "energy_above_hull_meV_per_atom": 93, "magnetic_order": "antiferromagnetic", "kind_of_order_is_decided_in_this_method": false}, "notes_on_the_results": {"notes": ["It isn't an altermagnet, since a translation takes one spin's atoms to the other's, which makes the two spins' bands the same at every k-point. None of the orders that were searched is one.", "The remaining notes are on the crystal's structure and ground state.", "The crystal lies 93 meV per atom above another structure of this formula, one built by analogy with a form of NbCoSn, in space group F-43m.", "The magnetic order is undecided, since the lowest states are too close to rank with confidence. DFT often gives a metal weak moments that the real one lacks, so this one's may not be real."]}}